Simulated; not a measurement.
{"formula": "CaAg2Au4Ge", "space_group": "R-3m", "property": "Bader charges", "method": {"name": "r²SCAN, with Bader's analysis of the density", "program": "our DFT code", "known_error": "In our tests on over 100 crystals, our DFT code's and VASP's mean charges of an element differed by 0.01 e in the median, and by about 0.3 e at most, in perchlorates, where our DFT code's match a calculation with all the electrons."}, "notes": ["Sites are numbered by element in the order of the structure's list, and are given only where an element's atoms differ by 0.05 e or more.", "A Bader charge is not an oxidation state: in a salt it's usually smaller, and in an alloy it also counts how the atoms share the space.", "Our own script averages the atoms' charges, and gives any maximum of the density on a bond between two like atoms of a non-metal or metalloid to those atoms.", "Electrons between the atoms, as in an electride, count as an atom's unless the density has a maximum there.", "The values leave out spin–orbit coupling."], "structure": {"cell": {"a": 4.776, "c": 22.931}, "sites": [["Ca", "3a", 0, 0, 0], ["Ag", "6c", 0, 0, 0.2586], ["Au", "6c", 0, 0, 0.1332], ["Au", "6c", 0, 0, 0.3863], ["Ge", "3b", 0, 0, 0.5]], "relaxed_in": "r²SCAN", "starting_structure": "a calculated one from the Alexandria database"}, "values": {"mean_charges_e": {"Ca": 1.42, "Ag": 0.1, "Au": -0.53, "Ge": 0.49}, "charges_of_unlike_sites_e": {"Au1": -0.4, "Au2": -0.65}, "mean_basin_volumes_Å3": {"Ca": 12.2, "Ag": 17.6, "Au": 22.1, "Ge": 15.2}}, "ground_state": {"method": "r²SCAN", "program": "our DFT code", "energy_above_hull_meV_per_atom": 140, "magnetic_order": "none"}, "run_times": {"this_property": ["Our DFT code, r²SCAN single point with Bader charges (8 atoms, 784 k-points): 36 s on 4 vCPUs (Intel Xeon)."]}}